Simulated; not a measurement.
{"what": "The passage of one In atom through monolayer 1T-TiS₂ with two S vacancies, one in each face and as close as they can be.", "series": ["Metals through monolayer 1T-TiS₂ with two S vacancies, one in each face and as close as they can be (the metal changes)", "In through openings in monolayer 1T-TiS₂ (the opening changes)", "In through sheets with two chalcogen vacancies, one in each face and as close as they can be (the sheet changes)"], "method": "Plane-wave PAW DFT in our DFT code, with a smooth cutoff about 360 eV, Gaussian smearing of 0.05 eV, a dipole correction and a search for lower electronic states at each minimum and top. Structures, and every value that names no other method, are from r²SCAN+rVV10 on a shifted 2×2 k-mesh, at its own lattice constant. The values of HSE06+rVV10, rev-vdW-DF2, RPBE are single points at those structures, and not their own minima or saddles. HSE06's rVV10 has our DFT code's own fitted damping. RPBE has no dispersion. Each value under energies includes the change that r²SCAN+rVV10 gave on a shifted 4×4 k-mesh. The periodic cell is neutral, with one guest, and the sheet free-standing, with no substrate, metal film or field. Energies are static, with no zero-point or thermal terms, and with collinear spin and no spin–orbit coupling.", "search": "The learned potential PET-MAD-S 1.6 proposed the structures: it dropped the atom on up to ten spots of each face (or of one, where they're alike) and put it at 16 random places in the sheet, all within 3.2 Å of the defect's middle, and relaxed 4 ways through, of which 1 had its minima relaxed in DFT. The minima and tops given here were then relaxed in r²SCAN+rVV10, with every atom free and the cell fixed, the tops by a climbing elastic band. The atom was also dropped into the widest channel in r²SCAN+rVV10 itself. The path is the lowest over all those hops, which may be joined through copies by symmetry. Hops that looked far lower than the highest weren't climbed. No path was tried on which the atom stays behind in place of one of the sheet's, so a lower route may exist.", "lab_check": "The barriers are unchecked, as we found no measured one for a metal's passage through a known opening. Against related measurements, mostly on supported sheets or bulk crystals, r²SCAN+rVV10 missed two of our marks. Taking a top under the free atom's energy plus 0.3 eV as passable, it gave 4 of 5 reported outcomes (3 of them inferred with DFT's help), but not the only one that was blocked, Au at bilayer silica. For K on graphene it gave a binding 46% (0.46 eV) stronger, and a height just over 7% lower, than those on graphite, against marks of 25% and 7%. It met our marks on 6 bond lengths in graphene's holes (1.2% off on average; 4 are EXAFS fits of N-doped carbon powders) and on adatoms' sites and magnetism (5 of 6 right, but not Co's site).", "known_errors": "The search can miss a lower path or minimum. A second one, with other random starts and twice the effort, moved 5 of 58 random cases' barriers by over 0.1 eV: one down by 0.4 eV (53%), and four up by 8 to 14%. Another learned potential led DFT to a barrier over 0.1 eV lower in 2 of 27 (by 4 to 5%), and to such a deeper minimum in 1 of 28 (by 7% of its binding). Cells about twice as large moved 10 barriers by 0.05 eV on average (1.5% of their mean, but 45% of the smallest), and their binding energies by up to 7%, though the cases that depend most on the k-mesh weren't among them. In 4 cases VASP, on the same structures, differed by up to 0.02 eV in the barrier (at most 8%) and up to 0.13 eV in the binding energy (29% of that one).", "definitions": "A minimum counts if the guest has pulled none of the sheet's atoms from its place and lies within 4.0 Å of the defect's axis, or else only where no other was found. A landing is the lowest such one that an atom dropped from that side relaxed into, which can lie within the sheet, or at which the proposed paths stopped at over 1.9 Å from the middle on that side, if the way from there has the same top. A barrier is the path's top over that landing, so it leaves out the energy to get away again afterwards. The binding energy is the free atom's and the empty sheet's, less that of the deepest minimum that counts, which needn't lie on the path. A height is over the sheet's middle plane, as that lies about the atom. The solid metal is tetragonal In.", "empty_sheet": {"cell": "Ti16S30", "unstrained_lattice_constant_A": 3.411, "faces_are_alike": true, "widest_straight_channel_radius_to_the_nuclei_A": 2.22, "cell_moment_muB": {"r²SCAN+rVV10": 4.0, "HSE06+rVV10": 4.0, "rev-vdW-DF2": 3.29, "RPBE": 3.78}, "work_function_of_the_upper_face_eV": 5.61, "about": "This is the lowest form that was found from starts near the plain cut. One whose atoms have hopped to other sites could be lower.", "largest_move_as_the_opening_relaxed_A": 0.51}, "free_atom_moment_muB": {"r²SCAN+rVV10": 1.0, "HSE06+rVV10": 1.0, "rev-vdW-DF2": 1.0, "RPBE": 1.0}, "outcome": "In r²SCAN+rVV10 the cell's moment is 5 μB at the upper landing and 3 at the top, so the barrier assumes that the spin changes freely on the way. In its deepest minimum the guest has opened a bond of the sheet, and pushed one S 2.3 Å from its site. That minimum still counts, as each atom keeps at least half of its bonds.", "energies": {"barrier_from_above_eV": {"r²SCAN+rVV10": 1.82, "HSE06+rVV10": 1.72, "rev-vdW-DF2": 1.79, "RPBE": 1.87}, "top_over_the_free_atom_eV": {"r²SCAN+rVV10": -1.22, "HSE06+rVV10": -1.37, "rev-vdW-DF2": -1.15, "RPBE": -0.53}, "deepest_minimum_over_the_solid_metal_eV": {"r²SCAN+rVV10": -0.39}, "top_over_the_solid_metal_eV": {"r²SCAN+rVV10": 1.42}, "deepest_minimum_over_an_adatom_on_the_perfect_sheet_eV": {"r²SCAN+rVV10": -0.07, "HSE06+rVV10": -0.3, "rev-vdW-DF2": -0.04, "RPBE": -0.02}, "top_over_an_adatom_on_the_perfect_sheet_eV": {"r²SCAN+rVV10": 1.75, "HSE06+rVV10": 1.41, "rev-vdW-DF2": 1.75, "RPBE": 1.85}}, "rates": {"about": "log₁₀ of the passages a second of an atom at the upper landing, by Arrhenius's law with an assumed, and not calculated, attempt frequency of 10¹³ per second. It leaves out getting away on the far side, and the atom's leaving by easier ways.", "at_100_C": {"r²SCAN+rVV10": -11.6, "HSE06+rVV10": -10.2, "rev-vdW-DF2": -11.2, "RPBE": -12.3, "spread_in_decades": 2.0}, "at_400_C": {"r²SCAN+rVV10": -0.6, "HSE06+rVV10": 0.1, "rev-vdW-DF2": -0.4, "RPBE": -1.0, "spread_in_decades": 1.1}}, "landing_from_above": {"height_A": 3.23, "nearest_neighbours_A": {"S": [2.85, 2.96, 2.99], "Ti": [3.48]}, "guest_hirshfeld_moment_muB": 0.0, "guest_bader_charge_e": 0.71, "sheet_bonds_opened": ["S–Ti from 2.51 to 4.13 Å"], "sheet_bonds_made": ["S–Ti from 4.42 to 2.47 Å"], "largest_move_of_a_sheet_atom_A": 2.32, "cell_moment_muB": {"r²SCAN+rVV10": 5.0, "HSE06+rVV10": 3.0, "rev-vdW-DF2": 1.69, "RPBE": 0.01}, "about_the_moments": "On so coarse a k-mesh a hybrid can give a sheet with little or no gap a false moment.", "work_function_of_the_upper_face_eV": 5.51}, "top_of_the_path": {"height_A": 1.48, "nearest_neighbours_A": {"S": [2.68], "Ti": [3.01, 3.17]}, "guest_hirshfeld_moment_muB": 0.01, "guest_bader_charge_e": 0.59, "sheet_bonds_opened": ["S–Ti from 2.30 to 3.58 Å", "S–Ti from 2.49 to 3.68 Å"], "sheet_bonds_made": ["S–Ti from 3.79 to 2.31 Å"], "largest_move_of_a_sheet_atom_A": 1.57, "cell_moment_muB": {"r²SCAN+rVV10": 3.0, "HSE06+rVV10": 3.0, "rev-vdW-DF2": 2.86, "RPBE": 2.96}, "work_function_of_the_upper_face_eV": 5.56, "energy_of_bending_the_sheet_alone_eV": 1.98}, "lower_minimum_away_from_the_opening": {"under_the_deepest_that_counts_eV": 0.1, "height_A": 3.46, "from_the_axis_A": 4.91, "nearest_neighbours_A": {"S": [2.81, 2.82, 2.88]}, "sheet_bonds_opened": ["S–Ti from 2.51 to 4.14 Å"], "sheet_bonds_made": ["S–Ti from 4.42 to 2.44 Å"]}, "path": {"about": "From above to below, in r²SCAN+rVV10, without the finer mesh. Energies count from the landing from above, and the images' include the smearing's entropy.", "steps": [{"minimum_eV": 0.0, "height_A": 3.23, "nearest_neighbours_A": {"S": [2.85, 2.96, 2.99], "Ti": [3.48]}}, {"hop": "a copy of another by symmetry", "top_eV": 1.82, "images_height_A": [3.23, 3.45, 3.5, 3.55, 2.75, 2.25, 1.48, -0.02, -1.19], "images_eV": [0.0, -0.1, 0.32, 0.48, 0.59, 1.05, 1.83, 1.52, 1.33], "images_cell_moment_muB": [5.0, 5.0, 5.0, 5.0, 5.0, 5.0, 5.0, 5.0, 5.0], "its_dips_relaxed": [{"minimum_eV": -0.1, "height_A": 3.46, "nearest_neighbours_A": {"S": [2.81, 2.82, 2.88]}}]}, {"minimum_eV": 1.33, "height_A": -1.19, "nearest_neighbours_A": {"S": [2.55, 2.58], "Ti": [3.02]}}, {"hop": "a copy of another by symmetry", "top_eV": 1.49, "images_height_A": [-1.19, -1.33, -1.49, -1.85, -2.39, -2.96, -3.48, -3.53, -3.46], "images_eV": [1.33, 1.38, 1.49, 1.11, 0.71, 0.61, 0.57, 0.38, 0.24], "images_cell_moment_muB": [5.0, 5.0, 1.0, 1.0, 1.0, 1.0, 1.0, 1.0, 1.0]}, {"minimum_eV": 0.23, "height_A": -3.46, "nearest_neighbours_A": {"S": [2.8, 2.84, 2.89]}}, {"hop": "not climbed, as it looked far lower than the highest"}, {"minimum_eV": 0.58, "height_A": -2.83, "nearest_neighbours_A": {"S": [2.77, 2.94]}}, {"hop": "climbed", "top_eV": 0.59, "images_height_A": [-2.83, -2.77, -3.63, -3.51, -3.5, -3.23], "images_eV": [0.59, 0.59, 0.38, 0.37, -0.03, 0.0], "images_cell_moment_muB": [5.0, 5.0, 5.0, 5.0, 5.0, 5.0]}, {"minimum_eV": 0.0, "height_A": -3.23, "nearest_neighbours_A": {"S": [2.85, 2.96, 2.99], "Ti": [3.48]}}], "crosses_this_far_from_the_axis_A": 1.0}, "structures": {"about": "Cartesian positions in Å, from r²SCAN+rVV10, of the guest and of 24 of the sheet's atoms about its way.", "cell": [[13.645, 0.0, 0.0], [-6.822, 11.817, 0.0], [0.0, 0.0, 17.0]], "empty": ["Ti -1.10 1.92 0.00", "Ti -2.64 4.57 0.00", "S -0.89 3.58 1.48", "S -2.65 2.56 -1.48", "Ti 1.10 -1.92 0.00", "S 2.65 -2.56 1.48", "S 0.89 -3.58 -1.48", "Ti 2.85 1.65 -0.14", "S 4.23 0.52 1.38", "S 2.38 -0.47 -1.25", "Ti 0.89 4.48 -0.01", "S 2.57 3.41 1.38", "S 0.79 2.30 -1.25", "S -0.85 5.42 -1.43", "Ti 4.32 -1.47 -0.01", "S 4.38 2.52 -1.50", "S 2.58 5.40 -1.44", "Ti -4.32 1.47 0.01", "S -2.38 0.47 1.25", "S -4.23 -0.52 -1.38", "Ti -0.89 -4.48 0.01", "Ti -2.85 -1.65 0.14", "S -0.79 -2.30 1.25", "S -2.57 -3.41 -1.38"], "landing_from_above": ["In 1.97 1.24 3.00", "Ti -1.32 1.79 0.57", "Ti -2.62 4.59 0.06", "S -0.86 3.68 1.67", "S -2.44 2.44 -1.25", "Ti 1.14 -1.68 -0.17", "S 2.64 -2.43 1.30", "S 0.87 -3.47 -1.58", "Ti 2.93 1.37 -0.34", "S 4.28 0.49 1.25", "S 2.62 -0.54 -1.69", "Ti 0.83 4.80 0.20", "S 2.50 3.30 1.10", "S 0.68 0.67 0.39", "S -0.80 5.38 -1.35", "Ti 4.37 -1.52 -0.25", "S 4.37 2.55 -1.66", "S 2.47 5.42 -1.40", "Ti -4.40 1.50 0.04", "S -2.74 0.44 1.65", "S -4.16 -0.47 -1.35", "Ti -0.85 -4.39 -0.07", "Ti -2.83 -1.60 0.21", "S -0.75 -2.28 1.18", "S -2.57 -3.32 -1.40"], "top_of_the_path": ["In 0.67 1.06 1.67", "Ti -2.13 2.42 1.08", "Ti -2.77 4.71 -0.43", "S -0.40 3.48 2.10", "S -2.44 2.41 -1.17", "Ti 1.13 -1.75 -0.01", "S 2.69 -2.51 1.41", "S 0.83 -3.42 -1.52", "Ti 2.91 1.59 -0.27", "S 4.31 0.50 1.28", "S 2.49 -0.47 -1.42", "Ti 1.00 4.28 0.09", "S 2.74 3.33 1.42", "S 0.76 2.28 -1.02", "S -0.75 5.30 -1.42", "Ti 4.36 -1.48 -0.12", "S 4.43 2.56 -1.60", "S 2.57 5.35 -1.37", "Ti -4.44 1.33 -0.09", "S -2.71 0.34 1.61", "S -4.17 -0.58 -1.39", "Ti -0.86 -4.42 0.00", "Ti -2.85 -1.70 0.22", "S -0.79 -2.24 1.26", "S -2.60 -3.41 -1.35"]}, "run_times": ["relaxation with r²SCAN+rVV10 in our DFT code (3 atoms): 6 s on 8 vCPUs (AMD EPYC).", "starting structures, relaxed by the learned potential PET-MAD-S 1.6 (46 atoms): 52 s on 4 vCPUs (AMD EPYC).", "r²SCAN+rVV10 relaxations in our DFT code, with searches for lower electronic states, 25 runs (46 to 47 atoms): 158 to 1,053 s each on 16 vCPUs (AMD EPYC, AMD EPYC 9755, Intel Xeon).", "a search for resting places and paths, by the learned potential PET-MAD-S 1.6 (47 atoms): 578 s on 8 vCPUs (AMD EPYC).", "r²SCAN+rVV10 climbing elastic band in our DFT code, with a search for lower electronic states at its top, 3 runs (47 atoms): 943 to 1,288 s each on 16 vCPUs (AMD EPYC, Intel Xeon).", "single points in our DFT code, with searches for lower electronic states, by r²SCAN+rVV10, rev-vdW-DF2, RPBE, 4 runs (1 to 47 atoms): 186 to 1,895 s each on 16 vCPUs (AMD EPYC, Intel Xeon).", "HSE06+rVV10 single point in our DFT code, started from r²SCAN+rVV10's, with searches for lower electronic states, 2 runs (47 atoms): 42 to 72 s each on one H100.", "single points in our DFT code, with searches for lower electronic states, by r²SCAN+rVV10 (46 atoms): 454 s on 16 vCPUs (Intel Xeon).", "HSE06+rVV10 single point in our DFT code, started from r²SCAN+rVV10's, with searches for lower electronic states, 2 runs (1 to 46 atoms): 35 to 56 s each on one H200.", "r²SCAN+rVV10 relaxation of the solid metal in our DFT code (1 atoms): 25 s on 8 vCPUs (AMD EPYC)."]}